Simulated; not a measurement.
{"formula": "Rb2In7Bi", "space_group": "P-4m2", "property": "relaxed structure and formation energy", "method": {"name": "r²SCAN", "program": "dft", "known_error": "On alloys and other crystals with few anions or none in our tests, it missed measured formation enthalpies by 0.05 eV per atom and volumes by 1.5% on average. Its competing phases and elements may have used any of our builds. Put on one zero, their energies agreed within 0.13 meV per atom in nine of ten, but about one magnetic run in fifty ended in another state."}, "notes": ["A learned potential took the relaxation's first steps, and DFT finished it. No distortion of lower symmetry was looked for, except any that an order of spins or orbitals brings, so the crystal may be unstable against one.", "The values with spin–orbit coupling rest on a further run, with no atom moved. All the others leave it out.", "The hull is built from a list of measured and predicted phases of these elements, in the same method. Most of those were relaxed by a learned potential and then loosely by DFT, which in a few left the potential's cell as it was.", "Without spin–orbit coupling, which lowers free atoms of Tl, Pb, Bi and Po, the cohesive energy is too high.", "A label such as In1 counts that element's sites, in the structure's order.", "The formation energy is relative to bcc Rb, tetragonal In and rhombohedral Bi.", "Our list of phases has no other structure of this formula, so none was compared."], "structure": {"cell": {"a": 5.096, "c": 12.451}, "sites": [["Rb", "2g", 0, 0.5, 0.2488], ["In", "1a", 0, 0, 0], ["In", "1b", 0.5, 0.5, 0], ["In", "1c", 0.5, 0.5, 0.5], ["In", "2g", 0, 0.5, 0.6378], ["In", "2g", 0, 0.5, 0.8701], ["Bi", "1d", 0, 0, 0.5]], "relaxed_in": "r²SCAN", "before_relaxation": {"source": "a calculated one from the Alexandria database", "space_group": "P-4m2", "cell": {"a": 5.158, "c": 12.657}, "sites": [["Rb", "2g", 0, 0.5, 0.2473], ["In", "1a", 0, 0, 0], ["In", "1b", 0.5, 0.5, 0], ["In", "1c", 0.5, 0.5, 0.5], ["In", "2g", 0, 0.5, 0.6397], ["In", "2g", 0, 0.5, 0.8717], ["Bi", "1d", 0, 0, 0.5]]}}, "values": {"formation_energy_eV_per_atom": -0.242, "energy_above_hull_meV_per_atom": 21, "cohesive_energy_eV_per_atom": 2.3, "band_gap_eV": 0.0, "states_at_fermi_level_per_eV_per_atom": null, "unenhanced_sommerfeld_coefficient_mJ_per_K2_per_mol_of_atoms": null, "density_g_per_cm3": 6.08, "volume_Å3_per_atom": 32.34, "magnetic_order": "none", "formation_energy_with_spin_orbit_eV_per_atom": -0.242, "band_gap_with_spin_orbit_eV": 0.0, "states_at_fermi_level_with_spin_orbit_per_eV_per_atom": null, "dimensions_of_bonding": 3, "is_polar": false, "nearest_neighbours_Å": {"In–In": 2.89, "In–Bi": 3.07, "Rb–In": 3.87}, "neighbours": {"Rb": "14 In at 3.87 to 4.03 Å and 2 Bi at 4.03 Å", "In1 and In2": "8 In (4 at 3.02 and 4 at 3.60 Å) and 4 Rb at 4.01 Å [distorted cuboctahedron]", "In3": "4 In at 3.07 Å, 4 Bi at 3.60 Å and 4 Rb at 4.03 Å [distorted cuboctahedron]", "In4": "3 In (1 at 2.89 and 2 at 3.07 Å), 2 Bi at 3.07 Å and 4 Rb at 3.87 Å", "In5": "5 In (1 at 2.89 and 4 at 3.02 Å) and 4 Rb at 3.90 Å", "Bi": "8 In (4 at 3.07 and 4 at 3.60 Å) and 4 Rb at 4.03 Å [distorted cuboctahedron]"}, "lowest_mixture_of_other_formulas": [{"formula": "RbIn7", "space_group": "P4/mmm", "share_of_atoms": 0.533, "formation_energy_eV_per_atom": -0.173, "structure_is_by_analogy": true}, {"formula": "RbInBi", "space_group": "C2/m", "share_of_atoms": 0.3, "formation_energy_eV_per_atom": -0.432, "structure_is_by_analogy": true}, {"formula": "RbIn4", "space_group": "I4/mmm", "share_of_atoms": 0.167, "formation_energy_eV_per_atom": -0.243, "structure_is_from": "the Materials Project"}], "energy_above_that_mixture_meV_per_atom": 21}, "notes_on_the_results": {"notes": ["The relaxed crystal is itself among the listed phases, one from Alexandria.", "No moments survive from a start with parallel spins.", "No value is given for the states at the Fermi level or the Sommerfeld coefficient, since the k-mesh may be too coarse for them."]}, "run_times": {"relaxation_and_ground_state": ["The learned potential PET-MAD, first guess at the structure, which DFT may not use (10 atoms): 15 s on 4 vCPUs (AMD EPYC).", "r²SCAN single point, 4 runs (10 atoms): from 13 s (100 k-points, light settings) to 46 s (294 k-points) on 4 vCPUs (Intel Xeon), summing to 1.9 min.", "r²SCAN relaxation (10 atoms, 150 k-points, 5 steps): 12 s on 16 vCPUs (Intel Xeon).", "r²SCAN single point with band energies (10 atoms, 128 k-points, bands at 91 k-points): 18 s on 16 vCPUs (Intel Xeon).", "r²SCAN single point with density of states (10 atoms, 64 k-points, 512-point k-mesh for the density of states): 28 s on 4 vCPUs (Intel Xeon).", "r²SCAN+SOC single point with density of states (10 atoms, 64 k-points, 512-point k-mesh for the density of states): 52 s on 16 vCPUs (Intel Xeon).", "Together these used 32 vCPU-minutes."]}}